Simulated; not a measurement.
{"formula": "BiSb7Te12", "space_group": "C2/m", "property": "relaxed structure and formation energy", "method": {"name": "r²SCAN+rVV10", "program": "our DFT code", "known_error": "On layered crystals in our tests, it missed measured formation enthalpies by 0.08 eV per atom and volumes by 1.9% on average. Its competing phases and elements may have used one too. Put on one zero, their energies agreed within 0.13 meV per atom in nine of ten, but about one magnetic run in fifty ended in another state."}, "notes": ["The values with spin–orbit coupling rest on a further run, with no atom moved. All the others leave it out. In our tests on six compounds, our DFT code and VASP differed by 0.01 eV per atom on average in the coupling's effect on the formation energy.", "The hull is built from a list of measured and predicted phases of these elements, in the same method. Most of those were relaxed by a learned potential and then loosely by DFT, which in a few left the potential's cell as it was.", "Without spin–orbit coupling, which lowers free atoms of Tl, Pb, Bi and Po, the cohesive energy is too high.", "A label such as Sb1 counts that element's sites, in the structure's order.", "The formation energy is relative to rhombohedral Bi, rhombohedral Sb and trigonal Te.", "Our list of phases has no other structure of this formula, so none was compared.", "Its band edges weren't searched for again with spin–orbit coupling, so its gap with that may be too wide. Its two gaps alone don't show whether spin–orbit coupling has inverted the bands.", "Without spin–orbit coupling, the gap in r²SCAN+rVV10 of a compound of Pb, Bi or Po can be far wider than the real one, as it is in PbTe and Bi₂Te₃.", "With spin–orbit coupling a gap in r²SCAN+rVV10 is usually too narrow, unless the bands are inverted, so it needn't be nearer the real one than the gap without."], "caution": "Some of these results are doubtful; see the notes after them.", "values": {"formation_energy_eV_per_atom": -0.151, "energy_above_hull_meV_per_atom": 0, "cohesive_energy_eV_per_atom": 2.76, "band_gap_eV": 0.32, "density_g_per_cm3": 6.5, "volume_Å3_per_atom": 33.12, "magnetic_order": "none", "formation_energy_with_spin_orbit_eV_per_atom": -0.134, "band_gap_with_spin_orbit_eV": 0.18, "dimensions_of_bonding": 2, "is_polar": false, "nearest_neighbours_Å": {"Sb–Te": 2.98, "Bi–Te": 3.07}, "neighbours": {"Bi": "6 Te (1 at 3.07, 2 at 3.08 and 3 at 3.20 Å) [BiTe₆ octahedron, angles 85 to 92°]", "Sb1, Sb2, Sb3 and Sb4": "6 Te at 2.98 to 3.20 Å [SbTe₆ octahedron, angles 84 to 94°]", "Te1": "4 Sb at 3.18 Å and 2 Bi at 3.20 Å", "Te2 and Te3": "6 Sb at 3.17 to 3.18 Å", "Te4 and Te7": "2 Sb at 2.98 to 3.01 Å and 1 Bi at 3.07 to 3.08 Å", "Te5, Te6 and Te8": "3 Sb at 2.98 to 3.02 Å", "Te9": "5 Sb at 3.15 to 3.20 Å and 1 Bi at 3.20 Å"}, "lowest_mixture_of_other_formulas": [{"formula": "Sb2Te3", "space_group": "R-3m", "share_of_atoms": 0.5, "formation_energy_eV_per_atom": -0.128, "structure_is_from": "the Materials Project"}, {"formula": "BiSb3Te6", "space_group": "Cm", "share_of_atoms": 0.5, "formation_energy_eV_per_atom": -0.167, "structure_is_from": "the Materials Project"}], "energy_above_that_mixture_meV_per_atom": -3}, "structure": {"cell": {"a": 14.898, "b": 17.192, "c": 11.474, "beta": 115.62}, "sites": [["Bi", "4i", 0.1035, 0, 0.8066], ["Sb", "4i", 0.3949, 0, 0.1879], ["Sb", "8j", 0.1004, 0.2498, 0.8055], ["Sb", "8j", 0.146, 0.375, 0.1919], ["Sb", "8j", 0.1477, 0.1257, 0.1908], ["Te", "2a", 0, 0, 0], ["Te", "2b", 0, 0.5, 0], ["Te", "4g", 0, 0.2499, 0], ["Te", "4i", 0.2198, 0, 0.6411], ["Te", "4i", 0.2852, 0, 0.3531], ["Te", "8j", 0.0341, 0.3754, 0.3547], ["Te", "8j", 0.0393, 0.1284, 0.3591], ["Te", "8j", 0.215, 0.2503, 0.6455], ["Te", "8j", 0.2491, 0.3741, -0.0004]], "relaxed_in": "r²SCAN+rVV10", "before_relaxation": {"source": "an ordered model of a disordered alloy, made by putting other elements into a structure from the Materials Project or the Crystallography Open Database and relaxing it with the learned potential PET-OMat", "space_group": "C2/m", "cell": {"a": 15.181, "b": 17.497, "c": 12.082, "beta": 114.68}, "sites": [["Bi", "4i", 0.1066, 0, 0.8175], ["Sb", "4i", 0.3911, 0, 0.1757], ["Sb", "8j", 0.1061, 0.2501, 0.8214], ["Sb", "8j", 0.1415, 0.3749, 0.1782], ["Sb", "8j", 0.1434, 0.1255, 0.1777], ["Te", "2a", 0, 0, 0], ["Te", "2b", 0, 0.5, 0], ["Te", "4g", 0, 0.2496, 0], ["Te", "4i", 0.2294, 0, 0.6668], ["Te", "4i", 0.2763, 0, 0.3278], ["Te", "8j", 0.0248, 0.3754, 0.3281], ["Te", "8j", 0.031, 0.1298, 0.333], ["Te", "8j", 0.2231, 0.2498, 0.6719], ["Te", "8j", 0.2498, 0.3747, 0.0003]]}}, "notes_on_the_results": {"notes": ["DFT reaches this structure both by itself and after a learned potential has taken the relaxation's first steps. No distortion of lower symmetry was looked for, except any that an order of spins or orbitals brings, so the crystal may be unstable against one.", "Through its 6 Te, Bi shares edges with 9 Sb, and corners with 1 Bi (Bi–Te–Bi 180°) and 2 Sb. Through their 6 Te, Sb1 and Sb3 each share edges with 1 Bi and 8 Sb, and corners with 3 Sb (Sb–Te–Sb 178 to 180°). Through its 6 Te, Sb2 shares edges with 1 Bi and 8 Sb, and corners with 1 Bi and 2 Sb (Sb–Te–Sb 178 to 180°). Through its 6 Te, Sb4 shares edges with 2 Bi and 7 Sb, and corners with 3 Sb (Sb–Te–Sb 179 to 180°).", "The strongest bonds, judged by their lengths, form layers, and the shortest contact between those is Te–Te at 3.82 Å.", "No moments survive from a start with parallel spins.", "Whether the band gap is direct is left open, since the calculated cell is nearly 8 copies of a smaller one, whose bands it folds together."]}, "run_times": {"relaxation_and_ground_state": ["The learned potential PET-MAD, first guess at the structure, which DFT may not use (40 atoms): 15 s on 4 vCPUs (Intel Xeon).", "Our DFT code, r²SCAN+rVV10 single point, 5 runs (40 atoms): from 39 s (12 k-points) to 2.1 min (9 k-points, spin-polarised) on 4 vCPUs (Intel Xeon), summing to 6.0 min.", "Our DFT code, r²SCAN+rVV10 relaxation, 5 runs (40 atoms): from 24 s (9 k-points, 8 steps) to 59 s (18 k-points, 9 steps) on 16 vCPUs, summing to 3.2 min.", "Our DFT code, r²SCAN+rVV10 single point with band energies (40 atoms, 3×3×3 k-mesh, bands at 59 k-points): 75 s on 16 vCPUs (Intel Xeon).", "Our DFT code, r²SCAN+rVV10 single point with band energies (40 atoms, 3×3×3 k-mesh, bands at 29 k-points): 4 s on one H100 GPU.", "Our DFT code, r²SCAN+rVV10 single point with band energies (40 atoms, 3×3×3 k-mesh, bands at 15 k-points): 3.6 min on 4 vCPUs (AMD EPYC 7R43).", "Our DFT code, r²SCAN+rVV10+SOC single point with band energies (40 atoms, 12 k-points, bands at 11 k-points): 1.8 min on 16 vCPUs (Intel Xeon).", "Together these used 2.3 vCPU-hours and 4 s of an H100."]}}